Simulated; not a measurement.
{"formula": "BaAl2Ge2O8", "space_group": "C2/c", "property": "point defect", "of": {"defect": "Mg on Al's site", "site": ["Al", "8f", 0.1367, 0.4305, 0.8914]}, "method": {"name": "r²SCAN supercell at one k-point, searched from several starting structures in PBEsol, corrected for its size, and set against HSE06's band edges", "program": "VASP 6.6.1, with our DFT code for the band edges and the permittivity, and pydefect 0.10.1 for the correction", "known_error": "Twenty-four acceptors' levels were 0.26 eV from measured ones on average, and mostly too deep; formation energies were 0.5 eV off for Schottky and Frenkel pairs, nearly all in halides, and a like calculation of neutral oxygen vacancies was 0.8 eV off."}, "notes": ["Only the nearest neighbours are listed, so longer bonds may be left out.", "The remaining notes are on the crystal's structure and ground state.", "A real form can lie above another if it is made at high pressure or temperature. DFT can also misrank two forms, as r²SCAN puts rutile above anatase, and hcp Co above bcc.", "The gap in r²SCAN is typically 20 to 30% too narrow, by our tests."], "caution": "Some of these results are doubtful; see the notes after them.", "structure": {"cell": {"a": 13.64, "b": 13.405, "c": 8.829, "beta": 100.95}, "sites": [["Ba", "8f", 0.1843, 0.2497, 0.2112], ["Al", "8f", 0.0769, 0.1308, 0.5255], ["Al", "8f", 0.1367, 0.4305, 0.8914], ["Ge", "8f", 0.0769, 0.3677, 0.5228], ["Ge", "8f", 0.1389, 0.0693, 0.8946], ["O", "8f", 0.0518, 0.3742, 0.9916], ["O", "8f", 0.0524, 0.1238, 0.9919], ["O", "8f", 0.1053, 0.2489, 0.4606], ["O", "8f", 0.1226, 0.4408, 0.3889], ["O", "8f", 0.1267, 0.059, 0.3921], ["O", "8f", 0.142, 0.1192, 0.7142], ["O", "8f", 0.1425, 0.3809, 0.7107], ["O", "8f", 0.249, 0.3826, 0.9987]], "relaxed_in": "r²SCAN", "starting_structure": "a measured one from the Crystallography Open Database"}, "values": {"stable_charges": null, "transition_levels": null, "formation_energy_with_fermi_level_at_valence_band_top_eV": null, "formation_energy_with_fermi_level_in_mid_gap_eV": null}, "ground_state": {"method": "r²SCAN", "program": "our DFT code", "energy_above_hull_meV_per_atom": 8, "magnetic_order": "none"}, "notes_on_the_results": {"notes": ["Charges from +3 to −1 were calculated, in a supercell of 104 atoms whose images lie 12.1 Å apart. There, at one mean-value k-point, away from Γ, VASP relaxed 19 defect structures with PBEsol, and then, with r²SCAN, the best at each charge that the defect held. A relaxation stops, often at its first step in the second functional, once it is predicted to gain under 4 meV more in the first or 8 meV in the second, and that gain is counted. One that runs out of steps may have up to 50 meV left. The size correction (after Kumagai and Oba) uses a static permittivity of 6.1 to 9.1 by axis. Of two sites it is on the one that is lowest at a charge of −1, by 0.12 eV in PBEsol. Its other charges were started only there, and on another site its levels may differ.", "The band edges are HSE06's, by our DFT code, 5.9 eV apart. Aligned by the mean electrostatic potential, HSE06's valence-band top lies 0.84 eV below r²SCAN's, and its conduction-band bottom 0.32 eV above r²SCAN's, whose gap is 4.77 eV with the supercell's settings. Unless it is said below, a deep level stays put while those edges move, so its depth changes by that edge's shift.", "The defect's levels aren't settled, since at a charge of 0 a run didn't finish or didn't settle.", "The study goes on without counting those runs of the defect, so none of the numbers below is settled. As the Fermi level rises through the gap, the defect's charge goes from +2 to 0, then −1. (+2/0) isn't settled: it comes out 0.74 eV above the valence-band top and 5.19 eV below the conduction-band bottom, but would move towards the trapped hole's level by as much as that one is too deep, divided by its change of charge. The crossing (+2/−1) doesn't depend on that, and lies 1.19 eV above the valence-band top. (0/−1) lies 2.11 eV above the valence-band top and 3.81 eV below the conduction-band bottom: its hole traps itself on a single O (one with 1 Ba, 1 Ge and 1 Mg neighbours). That comes from the closed shell's own orbital, counted from the band edge, which avoids the self-interaction that spreads such a carrier. This level moves with that edge, so HSE06's shift is no part of its depth. A missing state could only deepen the acceptor level.", "At a charge of −1, it has 4 O at 1.89 to 1.93 Å, where Al had 4 O at 1.74 to 1.76 Å. At a charge of +2, with one unpaired electron and 95% of the atoms' spin on two O, it has 5 O at 1.95 to 2.20 Å, where Al had 4 O at 1.74 to 1.76 Å (of which 1 O is now 2.73 Å away), and lies 1.4 Å off the site, and 2 O atoms have moved 1.5 Å off their sites. At a charge of 0 the defect has the trapped hole. 89% of its orbital is on one O. The O's bond to Ge, of 1.74 Å, lengthens by 0.09 Å, its bond to Mg, of 1.89 Å, lengthens by 0.09 Å, and its bond to Ba, of 2.84 Å, lengthens by 0.37 Å.", "Formation energy, not settled: 1.23 eV with the Fermi level in mid-gap (0.61 eV at the valence-band top and −1.73 eV at the conduction-band bottom), under the conditions of growth that favour the defect most, with chemical potentials, counted from the elements at 0 K, of −5.08 eV for Mg and −6.72 eV for Al, in equilibrium with O₂ gas at 1000 K and 1 bar, solid BaGe₄O₉ from the Materials Project, solid Mg₂GeO₄ from the Materials Project and solid Ba₂MgGe₂O₇ from the Materials Project. Where the energy is below zero, the defect would form until it had moved the Fermi level.", "At a charge of 0 the defect can capture an electron from the conduction-band bottom, which frees 3.81 eV. Its luminescence isn't settled, since its levels aren't, so these numbers are only for information. The atoms then move, by 4.2 amu^½ Å in mass-weighted distance, and give 1.34 eV to phonons, so the emission peaks at 2.47 eV. Of that relaxation, 0.39 eV is the correction for the cell's size, mostly for the ions' polarisation beyond it. The motion and its forces are only those within the cell. By the forces that set off that motion, the phonons' mean energy is 63 meV, and so the Huang–Rhys factor is 21. That makes the band 0.68 eV wide at half its height in the cold, and 0.75 eV at 300 K. The two states' parabolas cross 1.1 eV up, which is the classical barrier to capture without light. Any error in HSE06's gap passes into these energies.", "At a charge of +3 and 0 at least one starting structure didn't settle, or rearranged the whole cell, and is left out.", "The remaining notes are on the crystal's structure and ground state.", "The crystal lies 8 meV per atom above another structure of this formula, one built by analogy with a form of BaAl₂Si₂O₈, in space group P2_1/c."]}, "run_times": {"this_property": ["Our DFT code, r²SCAN single point (52 atoms, 12 k-points): 11 s on 16 vCPUs (AMD EPYC).", "Our DFT code, HSE06 single point (52 atoms, 8 k-points): 2.9 min on 32 vCPUs (AMD EPYC).", "Our DFT code, r²SCAN single point with band energies (52 atoms, 30 k-points, bands at 4 k-points): 19 s on 16 vCPUs (AMD EPYC).", "Our DFT code, r²SCAN DFPT Γ-point phonons, permittivity and Born charges with their ground state (52 atoms, 12 k-points, further k-points of its own for the field's response): 3.9 min on 16 vCPUs (AMD EPYC).", "pydefect, finite-size charge corrections, 29 runs: 2 to 4 s each on 4 vCPUs, summing to 72 s.", "Its runs, timed or not, include those on the perfect crystal, and any on an element, but not those behind its hull of competing phases."]}}